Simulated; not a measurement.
{"material": "amorphous SiO₂/largely crystalline HfO₂ with an oxide layer of Li", "family": "dipole layers between amorphous silica and largely crystalline hafnia", "design": {"dopant": "Li", "codopant": null, "share": 50}, "added_cations_1e14_per_cm2": {"Li": 7.26}, "method": "Learned potentials made this structure. NEP89 quenched the two films, and PET-MAD relaxed them, and then, with every mass set to 25 u, melted the middle of the stack at 5000 K, held it at 3200 K for 4.5 ps, cooled it to 1400 K in 9 ps and then to 100 K, and relaxed it. r²SCAN at 500 eV (PAW, Γ point, dipole correction) then relaxed it for up to 12 steps, towards 0.12 eV/Å. Atoms tagged 0 stayed where the potentials put them, and those tagged 2 moved as one body. The undoped stacks' and crystalline oxides' values were calculated beforehand in the DFT code, with the same PAW files. A threshold shift is the vacuum step of a blank, which is the same stack with a layer of HfO₂, less this stack's.", "check_against_measurements": "This method missed its check: for six elements, differences between mean shifts were 0.32 V off, where 0.25 was allowed and predicting no change gives 0.44. That supports a large change's direction, and not its size. The other quantities are unchecked. No measured shift was compared for Li.", "limits": "There is no silicon channel, gate metal or fixed charge, and the layer was put at the interface by hand. The potentials have no explicit long-range electrostatics. PET-MAD's energies favour large dipoles more than r²SCAN's do, so it probably exaggerates differences between layers. The slab's free faces can set its gap. The melt's height is fixed by an assumed volume for each oxide, which the added thickness mostly repeats.", "note": "This is one small glass. Its step scatters from glass to glass by 0.6 to 1.2 V, depending on the layer, so only the mean of many is a prediction. A state's shares are as the DFT code divides it among the atoms, and another division would give other shares.", "zero_of_the_shifts": "The blank only adds HfO₂ to HfO₂, which should shift nothing, yet its vacuum step lies 0.26 ± 0.05 V from that of the stack with no layer, for an unknown cause. So the zero of these shifts is unsure by about that much, and those from the blank were mostly more negative than the measured ones.", "threshold_shift_of_all_cells_V": {"mean": -0.852, "standard_error": 0.079, "cells": 126, "mean_from_the_stack_with_no_layer": -0.586}, "r2SCAN": {"vacuum_step_hafnia_less_silica_eV": -0.831, "slab_gap_eV": 4.405, "highest_filled_state_shares": {"O": 0.93, "Si": 0.02, "Hf": 0.01, "Li": 0.04}, "lowest_empty_state_shares": {"O": 0.39, "Si": 0.0, "Hf": 0.6, "Li": 0.0}, "threshold_shift_V": -0.662, "largest_force_left_eV_per_angstrom": 0.062, "dopants": {"Li": {"effective_coordination_number": 3.05, "oxygen_bond_angstrom": 1.989, "share_of_its_oxygens_on_Si": 0.59, "share_of_its_oxygens_on_Hf": 0.59}}, "Si_O_Si_bridges": 44, "oxygens_on_one_Si": 9, "O_O_bonds": 0}, "HSE06_on_that_structure": {"vacuum_step_hafnia_less_silica_eV": -0.951, "slab_gap_eV": 5.468}, "structure_from_the_learned_potentials": {"cell_angstrom": [10.5, 10.5, 28.0], "elements": "O Si Si O O Si Si O O Si O O Si O O O O O Si O O O O O O O O O Si O O Si O O O Si Si O O O Si O O O Si O O Si O O Si Si Si O Si O O O O Si O O Si Si Si O Si Si O O O O Hf Hf O Hf Hf O O O Hf Hf O O O O O O O O O O Hf O O O Hf Hf Hf O O O O O O Hf O Hf O O O O O O O O O Hf Hf Hf O O O Hf O O O Hf O O Hf Hf Hf O O Hf O O Hf O O Hf O Hf O Li O O Li Li Li Li O Li Li Li", "tags": "100010111110100100110000101010101110111100001000010111000110101000100110121112112212122212122221121221112221121211222221211111121211212222111122111111111111", "positions_angstrom": [[10.054, 0.082, 10.064], [2.773, 7.508, 6.283], [5.548, 6.995, 7.087], [3.584, 1.217, 8.028], [2.21, 1.958, 10.232], [3.217, 6.475, 8.793], [10.178, 5.098, 10.811], [1.467, 2.276, 12.738], [3.915, 10.324, 10.335], [4.021, 6.336, 14.366], [8.354, 2.532, 9.313], [2.497, 7.604, 7.882], [1.88, 8.494, 14.029], [8.548, 8.969, 6.125], [0.393, 4.509, 6.862], [8.005, 8.719, 14.485], [6.854, 7.806, 7.599], [10.115, 5.268, 9.224], [3.56, 1.212, 9.646], [5.522, 6.307, 15.017], [9.142, 8.653, 8.695], [6.147, 5.694, 6.325], [2.276, 0.732, 5.895], [8.913, 0.657, 7.662], [0.97, 4.206, 11.028], [10.33, 0.14, 5.518], [9.588, 9.096, 11.905], [8.212, 4.478, 7.569], [6.961, 9.782, 13.741], [4.796, 1.503, 5.745], [8.921, 4.256, 11.356], [2.027, 4.667, 6.815], [3.063, 6.49, 10.427], [5.622, 8.934, 13.537], [4.673, 2.336, 10.046], [0.05, 9.358, 9.116], [5.589, 3.614, 9.808], [4.235, 6.121, 12.764], [3.265, 7.778, 14.5], [2.373, 10.053, 14.098], [6.69, 4.342, 7.026], [7.545, 0.778, 5.402], [4.416, 7.71, 6.131], [2.776, 3.269, 6.406], [8.763, 10.475, 11.214], [5.593, 3.934, 8.168], [2.401, 5.958, 5.847], [9.656, 5.201, 7.677], [9.346, 6.672, 7.066], [8.903, 1.6, 11.719], [8.824, 0.057, 6.13], [1.957, 3.021, 11.424], [0.249, 8.045, 11.558], [0.911, 8.355, 10.066], [1.202, 10.078, 6.223], [2.55, 5.073, 8.303], [4.798, 6.534, 8.447], [10.223, 6.514, 11.584], [5.146, 5.005, 10.504], [6.364, 1.635, 6.159], [6.679, 3.158, 11.007], [6.475, 1.238, 7.741], [8.285, 2.843, 10.915], [3.366, 1.736, 6.512], [7.773, 1.135, 8.724], [0.888, 9.844, 7.813], [3.865, 5.402, 11.393], [8.456, 7.984, 7.391], [6.737, 3.186, 5.914], [3.282, 3.935, 11.799], [7.52, 0.114, 9.949], [1.851, 8.677, 5.629], [4.528, 3.099, 18.512], [4.502, 2.15, 22.173], [6.726, 2.123, 18.443], [8.002, 3.81, 18.353], [0.846, 8.832, 18.359], [2.751, 1.002, 22.597], [5.03, 2.973, 14.324], [7.155, 3.741, 16.39], [2.749, 10.067, 21.069], [6.254, 10.066, 21.068], [2.206, 7.396, 17.916], [4.501, 3.403, 20.591], [2.836, 4.578, 18.963], [6.254, 8.693, 22.538], [9.752, 8.692, 22.549], [8.012, 8.655, 20.586], [4.134, 9.663, 16.658], [2.749, 6.254, 22.598], [8.21, 10.347, 16.726], [4.502, 0.678, 20.782], [9.749, 4.812, 21.074], [8.001, 5.931, 20.778], [6.252, 1.001, 22.596], [1.035, 10.112, 16.826], [8.057, 0.572, 18.444], [4.501, 7.4, 22.169], [2.716, 5.639, 17.22], [0.993, 8.654, 20.586], [8.004, 3.405, 20.589], [9.757, 10.063, 19.05], [4.939, 6.976, 17.737], [6.271, 9.837, 18.903], [1.0, 0.682, 20.78], [2.748, 4.814, 21.076], [4.5, 5.928, 20.783], [0.788, 3.279, 18.475], [6.109, 4.572, 18.917], [6.253, 3.442, 22.544], [4.626, 1.715, 16.973], [8.004, 0.681, 20.777], [7.441, 10.156, 12.231], [9.854, 7.939, 17.386], [1.0, 3.403, 20.593], [2.747, 8.694, 22.537], [6.251, 6.253, 22.596], [8.004, 2.148, 22.171], [6.251, 4.815, 21.073], [6.102, 5.601, 16.868], [4.502, 8.653, 20.586], [2.106, 2.002, 15.733], [2.8, 9.88, 18.907], [6.081, 2.16, 15.651], [4.428, 4.348, 16.953], [9.478, 2.27, 18.171], [9.801, 4.678, 19.002], [8.003, 7.4, 22.169], [1.014, 4.634, 17.038], [9.747, 3.44, 22.547], [1.181, 1.116, 14.275], [2.806, 0.636, 17.103], [0.998, 7.401, 22.17], [2.552, 2.117, 18.489], [9.748, 6.249, 22.598], [9.752, 10.062, 21.071], [9.751, 0.997, 22.598], [0.999, 5.929, 20.782], [4.568, 8.806, 18.374], [9.955, 0.374, 14.573], [0.552, 8.122, 14.796], [9.544, 9.252, 15.672], [2.751, 3.443, 22.549], [1.0, 2.148, 22.175], [7.922, 5.884, 17.581], [8.301, 7.518, 18.709], [3.003, 5.364, 15.134], [1.632, 8.191, 12.424], [6.637, 7.409, 13.978], [9.905, 5.996, 17.358], [3.41, 3.458, 15.162], [4.336, 9.363, 14.762], [6.702, 0.65, 14.576], [2.826, 8.906, 10.883], [5.833, 10.084, 10.981], [5.242, 2.904, 12.543]]}, "structure_after_r2SCAN": {"cell_angstrom": [10.5, 10.5, 28.0], "elements": "O Si Si O O Si Si O O Si O O Si O O O O O Si O O O O O O O O O Si O O Si O O O Si Si O O O Si O O O Si O O Si O O Si Si Si O Si O O O O Si O O Si Si Si O Si Si O O O O Hf Hf O Hf Hf O O O Hf Hf O O O O O O O O O O Hf O O O Hf Hf Hf O O O O O O Hf O Hf O O O O O O O O O Hf Hf Hf O O O Hf O O O Hf O O Hf Hf Hf O O Hf O O Hf O O Hf O Hf O Li O O Li Li Li Li O Li Li Li", "tags": "100010111110100100110000101010101110111100001000010111000110101000100110121112112212122212122221121221112221121211222221211111121211212222111122111111111111", "positions_angstrom": [[10.037, 0.078, 10.066], [2.773, 7.508, 6.283], [5.548, 6.995, 7.087], [3.584, 1.217, 8.028], [2.209, 2.005, 10.207], [3.217, 6.475, 8.793], [10.188, 5.108, 10.809], [1.418, 2.289, 12.708], [3.883, 10.354, 10.351], [3.871, 6.361, 14.423], [8.346, 2.526, 9.319], [2.497, 7.604, 7.882], [1.754, 8.548, 14.082], [8.548, 8.969, 6.125], [0.393, 4.509, 6.862], [7.916, 8.81, 14.528], [6.854, 7.806, 7.599], [10.115, 5.268, 9.224], [3.556, 1.24, 9.646], [5.362, 6.344, 15.094], [9.142, 8.653, 8.695], [6.147, 5.694, 6.325], [2.276, 0.732, 5.895], [8.913, 0.657, 7.662], [1.02, 4.276, 11.028], [10.33, 0.14, 5.518], [9.511, 9.081, 11.88], [8.212, 4.478, 7.569], [6.887, 9.866, 13.76], [4.796, 1.503, 5.745], [8.964, 4.229, 11.365], [2.027, 4.667, 6.815], [3.05, 6.492, 10.429], [5.528, 9.033, 13.614], [4.692, 2.338, 10.046], [0.05, 9.358, 9.116], [5.582, 3.637, 9.822], [4.114, 6.118, 12.819], [3.143, 7.821, 14.525], [2.232, 10.11, 14.171], [6.69, 4.342, 7.026], [7.545, 0.778, 5.402], [4.416, 7.71, 6.131], [2.776, 3.269, 6.406], [8.717, 10.467, 11.214], [5.593, 3.934, 8.168], [2.401, 5.958, 5.847], [9.656, 5.201, 7.677], [9.346, 6.672, 7.066], [8.871, 1.588, 11.722], [8.824, 0.057, 6.13], [1.951, 3.042, 11.419], [0.202, 8.058, 11.56], [0.901, 8.363, 10.082], [1.202, 10.078, 6.223], [2.55, 5.073, 8.303], [4.798, 6.534, 8.447], [10.2, 6.523, 11.577], [5.12, 5.024, 10.527], [6.364, 1.635, 6.159], [6.685, 3.21, 11.01], [6.475, 1.238, 7.741], [8.276, 2.842, 10.921], [3.366, 1.736, 6.512], [7.773, 1.135, 8.724], [0.888, 9.844, 7.813], [3.832, 5.411, 11.418], [8.456, 7.984, 7.391], [6.737, 3.186, 5.914], [3.3, 3.911, 11.813], [7.503, 0.106, 9.937], [1.851, 8.677, 5.629], [4.334, 3.091, 18.596], [4.27, 2.152, 22.264], [6.492, 2.135, 18.527], [7.788, 3.824, 18.449], [0.638, 8.848, 18.462], [2.519, 1.004, 22.688], [4.852, 2.992, 14.423], [6.942, 3.746, 16.485], [2.517, 10.07, 21.16], [6.022, 10.068, 21.159], [2.045, 7.435, 18.058], [4.269, 3.405, 20.682], [2.596, 4.603, 19.053], [6.022, 8.695, 22.629], [9.52, 8.694, 22.64], [7.78, 8.657, 20.677], [3.922, 9.672, 16.753], [2.517, 6.256, 22.689], [8.024, 10.388, 16.794], [4.27, 0.681, 20.873], [9.517, 4.814, 21.165], [7.769, 5.933, 20.869], [6.02, 1.003, 22.687], [0.816, 10.136, 16.934], [7.828, 0.572, 18.528], [4.269, 7.403, 22.26], [2.521, 5.674, 17.325], [0.761, 8.657, 20.677], [7.772, 3.407, 20.68], [9.516, 10.051, 19.136], [4.714, 6.984, 17.803], [6.04, 9.835, 18.981], [0.768, 0.684, 20.871], [2.516, 4.816, 21.167], [4.268, 5.93, 20.874], [0.581, 3.32, 18.562], [5.887, 4.584, 19.001], [6.021, 3.445, 22.635], [4.421, 1.728, 17.026], [7.771, 0.684, 20.868], [7.378, 10.17, 12.234], [9.684, 7.957, 17.441], [0.768, 3.406, 20.684], [2.515, 8.696, 22.628], [6.019, 6.255, 22.687], [7.771, 2.151, 22.262], [6.019, 4.817, 21.164], [5.888, 5.603, 16.961], [4.27, 8.655, 20.677], [1.906, 2.026, 15.799], [2.58, 9.918, 18.996], [5.912, 2.16, 15.728], [4.203, 4.357, 17.053], [9.263, 2.291, 18.273], [9.589, 4.702, 19.086], [7.771, 7.403, 22.26], [0.818, 4.677, 17.121], [9.515, 3.443, 22.638], [1.058, 1.19, 14.281], [2.595, 0.658, 17.185], [0.766, 7.404, 22.261], [2.343, 2.14, 18.561], [9.516, 6.251, 22.689], [9.52, 10.065, 21.162], [9.519, 1.0, 22.69], [0.767, 5.931, 20.873], [4.322, 8.801, 18.466], [9.849, 0.44, 14.63], [0.424, 8.181, 14.846], [9.431, 9.339, 15.759], [2.519, 3.446, 22.64], [0.768, 2.15, 22.266], [7.704, 5.902, 17.671], [8.08, 7.569, 18.755], [2.842, 5.421, 15.214], [1.546, 8.248, 12.468], [6.5, 7.517, 14.155], [9.68, 6.008, 17.41], [3.248, 3.498, 15.309], [4.217, 9.401, 14.851], [6.648, 0.763, 14.556], [2.784, 8.966, 10.947], [5.791, 10.125, 10.998], [5.085, 2.962, 12.623]]}, "run_times": ["melt and quench of 2 cells with the learned potential PET-MAD, 64 runs (156 atoms): 1,979 to 5,468 s each on 4 vCPUs (AMD EPYC, Intel Xeon).", "r²SCAN relaxation, 126 runs (156 atoms): 79 to 797 s each on 16 vCPUs (AMD EPYC, Intel Xeon).", "HSE06 single point, 4 runs (156 atoms): 360 to 636 s each on 16 vCPUs (AMD EPYC, Intel Xeon)."]}